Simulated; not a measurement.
{"material": "amorphous Ta₅₆Ti₃₇Sc₇ oxide", "nominal_atomic_percent": {"O": 69.18, "Sc": 2.16, "Ta": 17.26, "Ti": 11.4}, "how_its_cells_were_made": "The learned potential PET-MAD-S 1.6 cooled 6 melts of about 103 atoms (starting temperature 4000 to 4500 K) at 87 to 98 K/ps, with its pressure corrected to DFT's, to 45% of their starting temperature, and then to 300 K in a few ps. VASP, in r²SCAN+rVV10 without spin, then relaxed each glass's atoms and volume at 0 K. Springs kept the hot anions from pairing. So fast a quench leaves more disorder than a real glass has, and the composition may really crystallise or unmix.", "cell": "Number 1 of 6. One cell's values scatter about the glass's.", "atoms_in_the_cell": {"O": 72, "Sc": 2, "Ta": 18, "Ti": 12}, "structure": {"method": "A learned potential's quench, last relaxed in r²SCAN+rVV10 by our DFT code.", "cubic_cell_side_angstrom": 11.154, "positions_angstrom": {"O": [[5.69, 8.96, 1.35], [4.68, 3.75, 1.76], [9.66, 7.38, 10.29], [5.28, 7.98, 4.68], [0.84, 9.7, 3.65], [4.5, 0.8, 5.95], [10.92, 3.98, 0.68], [9.63, 9.55, 5.22], [10.69, 7.28, 3.52], [7.25, 7.99, 9.11], [5.74, 1.23, 8.36], [1.13, 10.71, 0.41], [1.8, 0.73, 5.11], [4.04, 6.19, 9.49], [10.62, 8.88, 1.49], [6.77, 10.6, 9.69], [9.04, 5.65, 8.11], [3.47, 5.92, 6.76], [1.83, 4.97, 2.71], [4.64, 0.63, 0.09], [0.7, 6.62, 1.01], [2.8, 7.83, 2.66], [2.16, 4.27, 8.13], [8.63, 9.84, 0.14], [2.51, 0.96, 2.75], [2.17, 2.23, 0.53], [7.42, 0.58, 1.99], [2.1, 1.59, 7.63], [3.36, 10.11, 1.96], [7.37, 3.5, 7.06], [0.74, 2.73, 2.91], [7.85, 7.29, 6.19], [6.38, 5.24, 5.21], [4.13, 10.44, 7.79], [4.2, 5.56, 4.23], [10.41, 2.37, 6.71], [3.11, 9.79, 5.32], [1.15, 7.81, 9.04], [1.69, 6.55, 4.85], [1.44, 3.57, 5.71], [2.51, 4.72, 0.14], [4.62, 3.44, 6.95], [5.8, 10.46, 3.88], [4.53, 3.65, 9.74], [10.68, 9.89, 9.93], [0.23, 5.58, 9.81], [9.78, 8.22, 7.91], [9.02, 4.54, 5.5], [8.92, 4.57, 10.54], [2.86, 10.89, 9.95], [1.42, 10.16, 7.82], [8.19, 8.94, 3.05], [6.92, 9.89, 6.59], [0.31, 5.89, 7.05], [4.94, 8.08, 7.2], [6.81, 4.66, 2.72], [8.4, 2.96, 1.22], [11.12, 2.77, 9.27], [6.22, 2.68, 4.7], [5.97, 5.81, 7.69], [10.08, 1.3, 0.57], [4.22, 6.56, 0.87], [4.78, 8.92, 9.94], [2.46, 8.45, 11.03], [9.02, 2.05, 4.03], [7.67, 1.21, 6.58], [6.32, 5.3, 11.13], [8.98, 6.06, 1.53], [3.64, 3.0, 4.03], [8.47, 1.86, 9.48], [8.8, 10.34, 8.21], [9.93, 11.01, 2.55]], "Sc": [[5.19, 9.73, 5.71], [1.97, 6.48, 10.42]], "Ta": [[1.33, 6.7, 3.01], [2.65, 11.1, 6.75], [7.74, 4.77, 1.1], [10.14, 9.07, 3.34], [7.82, 5.38, 6.75], [1.35, 9.59, 9.68], [4.44, 4.69, 0.19], [5.05, 6.51, 5.71], [5.25, 4.07, 3.73], [3.87, 8.35, 1.15], [9.74, 2.82, 10.55], [2.79, 0.51, 0.77], [5.76, 2.06, 6.48], [8.56, 9.01, 6.63], [8.84, 2.67, 5.81], [5.47, 7.47, 8.85], [6.8, 10.02, 2.46], [4.91, 10.91, 9.53]], "Ti": [[1.76, 5.35, 6.19], [2.39, 10.48, 3.7], [8.97, 1.45, 2.29], [3.98, 4.57, 8.24], [1.35, 3.67, 1.41], [1.97, 2.38, 4.17], [7.63, 0.6, 8.49], [0.91, 2.89, 7.65], [10.36, 10.47, 0.67], [10.6, 6.64, 8.47], [10.3, 6.01, 0.18], [8.8, 8.98, 9.72]]}}, "density": {"method": "The volume that VASP's r²SCAN+rVV10 gave after the learned potential's quench.", "known_error": "It was 4% from the measured density (root mean square) in 45 oxide glasses and dense films.", "g_per_cm3": 6.07}, "thermal_conductivity": {"method": "Calculated by the harmonic theory of Allen and Feldman, in r²SCAN+rVV10 without spin, by our plane-wave PAW DFT code. That relaxed the cell's atoms again at its volume, to 0.003 eV/Å, and found its force constants by perturbation theory, at 500 eV and Γ. They were interpolated to 4×4×4 wavevectors, with the long-ranged forces of the Born charges. A mode's diffusivity sums its couplings to the others by the heat flux, and we gave that sum's delta function a Gaussian's standard deviation of 1.1 meV, which is four spacings of the lower half of the modes. The modes have Bose–Einstein statistics, and the structure is frozen at every temperature. Anharmonicity, the long free paths of sound waves, any electrons' heat and a film's interfaces are left out.", "known_error": "It usually reads low, and it failed its check on films. For about 55 bulk oxide glasses at room temperature, it gave a median 0.8 of the measured value, and 0.65 to 1.1 for eight in ten. About a quarter of those were measured as diffusivities, which we multiplied by our own heat capacities. For 19 oxide and nitride films the median was 0.8 too, but that range was 0.5 to 1.6, and it predicted the changes between one laboratory's films no better than assuming none. In–Zn and In–Ga–Zn oxides read 0.45 to 0.75, and no oxide of Hf or Zr could be checked. Other temperatures are nearly unchecked, and the cold values can be much lower still, as Si₃N₄'s was at 100 K.", "at_300_k_w_per_m_k": 0.743, "along_x_y_and_z_at_300_k_w_per_m_k": [0.775, 0.739, 0.714], "by_temperature_w_per_m_k": {"100 K": 0.356, "150 K": 0.498, "200 K": 0.605, "250 K": 0.684, "300 K": 0.743, "400 K": 0.82, "500 K": 0.866, "600 K": 0.894}}, "dielectric_response": {"method": "Perturbation theory in r²SCAN+rVV10 by our DFT code, on a shifted 2×2×2 mesh, with the ions' part from the harmonic modes at Γ. One soft mode can dominate that part in a cell.", "known_error": "These weren't themselves checked against measurements. In 356 oxide cells both constants were a median 2% above those of a method in VASP, whose static constant erred by about 25% against measured oxides. That one was 1.6 to 1.8 times too high for five of nine films with much La or Zr, and only 0.4 to 0.6 of the four highest measured constants, those of Nb₂O₅, SrTa₂O₆, LaLuO₃ and a bismuth borate.", "electronic_dielectric_constant": 4.53, "static_dielectric_constant": 20.8, "mean_born_charges_e": {"O": -2.53, "Sc": 4.07, "Ta": 6.17, "Ti": 5.23}}, "run_times": ["r²SCAN+rVV10 relaxation, perturbation theory with a field and Allen–Feldman sums in our DFT code (104 atoms): 716 s on 16 vCPUs (AMD EPYC)."]}